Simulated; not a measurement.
{"formula": "ScCoAl4", "space_group": "Cmcm", "property": "plasma frequency and Fermi velocity", "method": {"name": "r²SCAN", "program": "The DFT code and BoltzTraP2 26.3.1", "known_error": "In our tests on 28 metals, its plasma frequencies missed the measured ones by 13% in the median and were mostly too high, most of all in the magnets Fe and FeSn, at 1.7 and 2.6 times the measured."}, "notes": ["BoltzTraP2 interpolated the bands from 201 irreducible k-points. The sums over the Fermi surface are at 300 K, without spin–orbit coupling. The plasma frequency is Drude's, unscreened. All electrons are taken to have one mean free path λ, which isn't calculated. Correlations that make electrons heavier are left out.", "The remaining notes are on the crystal's structure and ground state.", "r²SCAN puts the magnetic metals Cr, Fe and Co too low in energy beside many of their compounds, so one that has been made can seem unstable, most of all where that element is among its competing phases."], "structure": {"cell": {"a": 3.957, "b": 15.045, "c": 6.424}, "sites": [["Sc", "4c", 0, 0.3763, 0.25], ["Co", "4c", 0, 0.726, 0.25], ["Al", "4a", 0, 0, 0], ["Al", "4c", 0, 0.5743, 0.25], ["Al", "8f", 0, 0.1878, 0.0508]], "relaxed_in": "r²SCAN", "starting_structure": "a calculated one from the Alexandria database"}, "values": {"plasma_frequency_eV": 4.23, "rms_fermi_velocity_1e5_m_per_s": 5.49, "resistivity_times_mean_free_path_1e-16_ohm_m2": 15.9, "lowest_plasma_frequency_eV": 2.69, "highest_plasma_frequency_eV": 5.15, "resistivity_times_mean_free_path_along_best_axis_1e-16_ohm_m2": 10.5, "resistivity_times_mean_free_path_along_worst_axis_1e-16_ohm_m2": 33.2}, "ground_state": {"method": "r²SCAN", "program": "dft", "energy_above_hull_meV_per_atom": 89, "magnetic_order": "none"}, "notes_on_the_results": {"notes": ["The plasma frequency is 5.15 eV along a, 4.47 along c and 2.69 along b, with a root mean square of 4.23. On their own k-mesh, these sums have 0.36 states per eV and atom at the Fermi level.", "The resistivity times λ is 10.5 × 10⁻¹⁶ Ω m² along a, 15.8 along c and 33.2 along b, with a harmonic mean of 15.9."]}, "run_times": {"this_property": ["r²SCAN single point with band energies, 3 runs (12 atoms, 240 k-points): from 8 s (bands at 201 k-points) to 18 s (bands at 320 k-points) on 16 vCPUs, summing to 37 s.", "BoltzTraP2, band interpolation and Boltzmann transport, 2 runs (12 atoms): 4 s (6 bands, 80 irreducible k-points) and 6 s (7 bands, 201 irreducible k-points) on 4 vCPUs (Intel Xeon).", "Together these used 11 vCPU-minutes."]}}